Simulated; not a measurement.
{"material": "P-3m1 ZrTe₂(0001) on P4₂/n Nb₃Si(110)", "family": "joints between two conductors", "design": {"substrate": "Nb3Si", "film": "ZrTe2", "fit": 1}, "method": "One abrupt interface between two stoichiometric slabs in vacuum, at 0 K, with the film strained to the substrate. Indices are on the axes of each space group's standard setting. Each crystal was relaxed beforehand in r²SCAN+rVV10 in VASP. The learned potential PET-MAD ranked its faces and endings, and with D3 chose the arrangement, and but for magnetic metals and some other magnets set the film's thinning and inner displacements and each slab's far face, which DFT holds as they are. r²SCAN+rVV10 in our DFT code (PAW, 480 eV, dipole correction) relaxed up to 6 Å on each side of the interface, and the same atoms of each slab alone, for up to three pairs of endings. The values are those of the pair with the highest work of separation less the cost of its two cuts, which is the potential's less what the bare slabs gain in DFT.", "check_against_measurements": {"summary": "The works were compared with published values for 30 pairs. The 6 pairs of solid elements, whose values rest on estimated surface energies, were 0.27 J/m² off (root mean square), but the 24 of a metal on a carbide, nitride or boride, mostly measured as liquid drops and then raised by 28% (the median by which the solid metals' calculated surface energies exceed their liquids' measured surface tensions), were 1.3 J/m² too high on average, and their differences hardly beat predicting none (1.15 against 1.26 J/m²). The work functions of 41 faces, nearly all of elements, were 0.31 eV off, and 0.11 eV too low on average. Works between other compounds, and the distance, are unchecked. About a fifth of the library was added after this comparison: most of its magnets, ordered alloys and semimetals, every crystal of over 24 atoms, and those with Pr, Nd or a noble gas.", "properties": {"work of separation": {"bar": "missed, with an error in a change of 1.18 J/m², against a bar of 0.45 and 1.44 for predicting no change", "least_change_taken_as_resolved": "1.45 J/m²"}, "contact potential": {"bar": "missed, with an error in a change of 0.41 eV, against a bar of 0.30 and 0.82 for predicting no change", "least_change_taken_as_resolved": "0.45 eV"}}}, "warnings": ["Only those faces of Nb₃Si that have small cells were tried, so it may have one of lower energy.", "Nothing tests how far the two crystals would react in time, or whether this interface could be grown. Other faces, endings or oxygen contents can give very different values."], "caution": "Some of these results are doubtful; see the notes after them.", "substrate": {"formula": "Nb3Si", "space_group": "P4_2/n", "lattice_lengths_A": [10.206, 10.206, 5.192], "face": "(110)", "cells_in_the_ending": 1, "outer_planes_before_relaxing": "Nb₆, Nb₂ at 0.3 Å, Nb₂ at 1.5 Å, Si₂ at 2.1 Å", "on_the_relaxed_bare_face": "each element's outermost atom lies at a depth of 0.0 Å for Nb and 2.1 Å for Si", "bare_work_function_eV": 4.49}, "film": {"formula": "ZrTe2", "space_group": "P-3m1", "lattice_lengths_A": [3.989, 3.989, 6.779], "face": "(0001)", "cells_in_the_ending": 1, "outer_planes_before_relaxing": "Te, Zr at 1.8 Å", "on_the_relaxed_bare_face": "each element's outermost atom lies at a depth of 0.0 Å for Te and 1.8 Å for Zr", "note": "The lattice lengths are the unstrained crystal's, and the bare levels the strained film's.", "bare_work_function_eV": 5.0}, "fit": "11 cells of ZrTe₂(0001) on 2 of Nb₃Si(110), with [5-4-10] along [001], in 149.9 Å² and 194 atoms; the film is strained by +2.3% and −3.3% in the plane and +0.5% along its normal", "values": {"work_of_separation_J_per_m2": 2.01, "shortest_distance_across_A": 2.72, "contact_potential_eV": 0.51}, "standard_errors": {}, "definitions": {"work_of_separation_J_per_m2": "The energy to part the interface into two relaxed slabs, with the film still strained.", "shortest_distance_across_A": "The shortest distance between an atom of the substrate and one of the film.", "contact_potential_eV": "The film's work function less the substrate's, on the bare faces that join."}, "search": ["the learned potential PET-MAD, with D3's dispersion, relaxed 48 placings of 3 pairs of endings, and has a work of separation of 2.29 J/m² for this one", "Nb₃Si ends, before relaxing and in one cell of its face, in Nb₆, Nb₂ at 0.3 Å, Nb₂ at 1.5 Å, Si₂ at 2.1 Å", "ZrTe₂ ends, before relaxing and in one cell of its face, in Te, Zr at 1.8 Å"], "other_endings": ["in the same DFT with Nb₃Si ending in Nb₄, Nb₂Si₂ at 0.5 Å, Si₂ at 1.0 Å, Nb₂ at 1.6 Å, which ranks 0.58 J/m² behind: contact potential +1.27 eV and work of separation 1.26 J/m², with a bare work function of 3.73 eV for Nb₃Si and Te–Nb nearest across (its joined cell's furthest atom, of Te, moved 0.36 Å)", "in the same DFT with Nb₃Si ending in Nb₂, Si₂ at 0.6 Å, Nb₂Si₂ at 1.1 Å, Nb₄ at 1.5 Å, which ranks 0.91 J/m² behind: contact potential +0.90 eV and work of separation 1.12 J/m², with a bare work function of 4.09 eV for Nb₃Si and Te–Nb nearest across (its joined cell's furthest atom, of Si, moved 0.54 Å)"], "bonding": "shortest distance across 2.72 Å (Te–Nb, the film's atom first); contacts within 1.17 times their covalent radii and 0.7 Å of both atoms' shortest: Te–Nb 24.0 per nm² at 2.72–3.35 Å", "structure": {"cell_A": [[10.384, 0.0, 0.0], [0.0, 14.434, 0.0], [0.0, 0.0, 38.4]], "symbols": "Nb Nb Si Si Si Si Nb Nb Nb Nb Nb Nb Nb Nb Nb Nb Nb Nb Si Si Si Si Nb Nb Nb Nb Nb Nb Nb Nb Nb Nb Nb Nb Si Si Si Si Nb Nb Nb Nb Nb Nb Nb Nb Nb Nb Nb Nb Si Si Si Si Nb Nb Nb Nb Nb Nb Nb Nb Nb Nb Nb Nb Si Si Si Si Nb Nb Nb Nb Nb Nb Nb Nb Nb Nb Nb Nb Si Si Si Si Nb Nb Nb Nb Nb Nb Nb Nb Nb Nb Nb Nb Si Si Si Si Nb Nb Nb Nb Nb Nb Nb Nb Nb Nb Nb Nb Si Si Si Si Nb Nb Nb Nb Nb Nb Nb Nb Nb Nb Te Zr Te Te Zr Te Te Zr Te Te Zr Te Te Zr Te Te Zr Te Te Zr Te Te Zr Te Te Zr Te Te Zr Te Te Zr Te Te Zr Te Te Zr Te Te Zr Te Te Zr Te Te Zr Te Te Zr Te Te Zr Te Te Zr Te Te Zr Te Te Zr Te Te Zr Te", "substrate_atoms": 128, "positions_from_the_learned_potential_A": [[5.0, 3.41, 6.71], [2.79, 10.63, 6.71], [3.64, 1.24, 6.72], [4.15, 8.45, 6.72], [1.37, 5.52, 7.17], [1.23, 12.74, 7.17], [1.09, 0.95, 7.4], [1.51, 8.17, 7.4], [4.0, 6.04, 7.6], [3.79, 13.26, 7.6], [2.59, 3.42, 8.01], [0.01, 10.64, 8.01], [0.14, 3.82, 9.34], [2.45, 11.04, 9.34], [4.04, 1.19, 9.39], [3.75, 8.41, 9.39], [1.43, 6.34, 9.7], [1.17, 13.56, 9.7], [1.48, 1.69, 9.85], [1.11, 8.91, 9.85], [4.05, 5.96, 10.22], [3.74, 13.18, 10.22], [2.79, 3.7, 10.9], [5.0, 10.92, 10.9], [2.67, 0.69, 11.99], [5.12, 7.91, 11.99], [0.17, 2.3, 12.07], [2.42, 9.51, 12.07], [2.42, 12.14, 12.24], [0.17, 4.92, 12.24], [5.12, 13.74, 12.33], [2.67, 6.52, 12.33], [5.02, 10.74, 13.47], [2.77, 3.52, 13.47], [3.74, 8.5, 14.08], [4.05, 1.28, 14.08], [1.14, 12.75, 14.48], [1.45, 5.53, 14.48], [1.17, 8.13, 14.55], [1.4, 0.96, 14.67], [3.78, 13.27, 14.8], [4.02, 6.04, 14.8], [2.54, 10.66, 15.06], [0.06, 3.45, 15.14], [0.06, 10.95, 16.42], [2.51, 3.78, 16.46], [4.05, 8.37, 16.7], [3.72, 1.15, 16.65], [1.37, 13.46, 16.92], [1.16, 6.3, 16.97], [1.54, 8.92, 16.94], [1.15, 1.66, 17.2], [4.0, 13.11, 17.41], [3.8, 5.93, 17.39], [2.75, 10.89, 18.18], [5.11, 3.72, 18.04], [2.65, 7.82, 19.09], [5.04, 0.61, 19.06], [0.09, 9.1, 18.99], [2.69, 2.5, 19.15], [2.54, 5.02, 19.4], [0.37, 11.93, 19.36], [5.24, 6.52, 19.48], [2.6, 13.94, 19.39], [10.19, 3.41, 6.71], [7.98, 10.63, 6.71], [8.83, 1.24, 6.72], [9.34, 8.45, 6.72], [6.56, 5.52, 7.17], [6.43, 12.74, 7.17], [6.28, 0.95, 7.4], [6.7, 8.17, 7.4], [9.19, 6.04, 7.6], [8.98, 13.26, 7.6], [7.78, 3.42, 8.01], [5.2, 10.64, 8.01], [5.34, 3.82, 9.34], [7.65, 11.04, 9.34], [9.23, 1.19, 9.39], [8.94, 8.41, 9.39], [6.63, 6.34, 9.7], [6.36, 13.56, 9.7], [6.68, 1.69, 9.85], [6.31, 8.91, 9.85], [9.24, 5.96, 10.22], [8.93, 13.18, 10.22], [7.99, 3.7, 10.9], [10.19, 10.92, 10.9], [7.86, 0.69, 11.99], [10.31, 7.91, 11.99], [5.36, 2.3, 12.07], [7.62, 9.51, 12.07], [7.62, 12.14, 12.24], [5.36, 4.92, 12.24], [10.31, 13.74, 12.33], [7.86, 6.52, 12.33], [10.21, 10.74, 13.47], [7.96, 3.52, 13.47], [8.93, 8.5, 14.08], [9.24, 1.28, 14.08], [6.34, 12.75, 14.48], [6.64, 5.53, 14.48], [6.38, 8.15, 14.6], [6.63, 0.91, 14.57], [8.98, 13.26, 14.86], [9.19, 6.05, 14.81], [7.71, 10.66, 15.09], [5.28, 3.43, 15.05], [5.26, 11.01, 16.51], [7.77, 3.72, 16.47], [9.16, 8.31, 16.65], [9.0, 1.09, 16.79], [6.62, 13.51, 17.01], [6.43, 6.26, 16.91], [6.61, 8.91, 17.05], [6.29, 1.67, 16.96], [9.25, 13.05, 17.51], [8.95, 5.83, 17.46], [7.97, 10.83, 18.17], [10.25, 3.67, 18.32], [7.79, 7.94, 19.11], [10.36, 0.7, 19.41], [5.24, 9.51, 19.26], [7.59, 1.84, 19.16], [7.58, 4.79, 19.45], [5.28, 12.23, 19.53], [10.22, 6.38, 19.57], [7.92, 13.35, 19.64], [9.99, 7.38, 31.69], [9.39, 5.17, 29.91], [1.23, 5.6, 28.14], [9.91, 7.33, 25.03], [9.38, 4.91, 23.32], [1.36, 5.69, 21.81], [2.43, 10.01, 31.69], [1.84, 7.8, 29.91], [4.07, 8.22, 28.14], [2.79, 10.07, 25.06], [1.85, 7.89, 23.61], [4.11, 8.09, 21.55], [6.21, 8.69, 31.69], [5.61, 6.48, 29.91], [7.84, 6.91, 28.14], [6.12, 8.48, 24.71], [5.66, 5.97, 23.03], [8.02, 6.81, 21.58], [1.49, 13.94, 31.69], [0.89, 11.73, 29.91], [3.12, 12.16, 28.14], [1.69, 13.97, 24.73], [1.13, 11.57, 23.36], [2.93, 11.65, 21.02], [5.27, 12.63, 31.69], [4.67, 10.42, 29.91], [6.9, 10.85, 28.14], [5.3, 12.58, 24.89], [4.92, 10.54, 22.91], [7.27, 10.61, 20.96], [9.04, 11.32, 31.69], [8.44, 9.11, 29.91], [0.29, 9.54, 28.14], [9.17, 11.38, 25.05], [8.39, 9.29, 23.39], [0.33, 9.39, 21.65], [0.55, 3.45, 31.69], [10.33, 1.24, 29.91], [2.18, 1.66, 28.14], [0.82, 3.42, 25.01], [10.21, 1.42, 23.37], [2.09, 1.34, 21.53], [4.32, 2.13, 31.69], [3.72, 14.36, 29.91], [5.95, 0.35, 28.14], [4.54, 1.8, 24.56], [3.92, 13.86, 22.71], [6.35, 0.37, 21.45], [8.1, 0.82, 31.69], [7.5, 13.05, 29.91], [9.73, 13.47, 28.14], [7.98, 0.7, 24.79], [7.43, 12.68, 23.09], [9.86, 13.39, 21.65], [3.38, 6.07, 31.69], [2.78, 3.86, 29.91], [5.01, 4.29, 28.14], [3.51, 5.89, 24.92], [3.11, 3.69, 23.08], [5.0, 3.99, 20.85], [7.15, 4.76, 31.69], [6.56, 2.55, 29.91], [8.79, 2.98, 28.14], [7.19, 4.66, 25.08], [6.78, 2.82, 22.96], [9.26, 3.0, 21.07]], "relaxed_positions_A": [[5.0, 3.41, 6.71], [2.79, 10.63, 6.71], [3.64, 1.24, 6.72], [4.15, 8.45, 6.72], [1.37, 5.52, 7.17], [1.23, 12.74, 7.17], [1.09, 0.95, 7.4], [1.51, 8.17, 7.4], [4.0, 6.04, 7.6], [3.79, 13.26, 7.6], [2.59, 3.42, 8.01], [0.01, 10.64, 8.01], [0.14, 3.82, 9.34], [2.45, 11.04, 9.34], [4.04, 1.19, 9.39], [3.75, 8.41, 9.39], [1.43, 6.34, 9.7], [1.17, 13.56, 9.7], [1.48, 1.69, 9.85], [1.11, 8.91, 9.85], [4.05, 5.96, 10.22], [3.74, 13.18, 10.22], [2.79, 3.7, 10.9], [5.0, 10.92, 10.9], [2.67, 0.69, 11.99], [5.12, 7.91, 11.99], [0.17, 2.3, 12.07], [2.42, 9.51, 12.07], [2.42, 12.14, 12.24], [0.17, 4.92, 12.24], [5.12, 13.74, 12.33], [2.67, 6.52, 12.33], [5.02, 10.74, 13.47], [2.77, 3.52, 13.47], [3.74, 8.5, 14.08], [4.05, 1.28, 14.08], [1.14, 12.75, 14.48], [1.45, 5.53, 14.48], [1.16, 8.14, 14.58], [1.4, 0.96, 14.69], [3.77, 13.27, 14.81], [4.02, 6.04, 14.8], [2.55, 10.67, 15.07], [0.05, 3.46, 15.15], [0.08, 10.97, 16.43], [2.5, 3.77, 16.46], [4.07, 8.36, 16.71], [3.7, 1.17, 16.66], [1.39, 13.43, 16.92], [1.17, 6.3, 16.98], [1.56, 8.94, 16.94], [1.15, 1.64, 17.23], [4.01, 13.11, 17.41], [3.82, 5.89, 17.39], [2.79, 10.9, 18.21], [5.11, 3.67, 18.1], [2.7, 7.84, 19.04], [5.09, 0.61, 19.01], [0.12, 9.27, 19.0], [2.65, 2.51, 19.2], [2.48, 5.01, 19.38], [0.34, 11.93, 19.42], [5.2, 6.46, 19.52], [2.61, 14.04, 19.34], [10.19, 3.41, 6.71], [7.98, 10.63, 6.71], [8.83, 1.24, 6.72], [9.34, 8.45, 6.72], [6.56, 5.52, 7.17], [6.43, 12.74, 7.17], [6.28, 0.95, 7.4], [6.7, 8.17, 7.4], [9.19, 6.04, 7.6], [8.98, 13.26, 7.6], [7.78, 3.42, 8.01], [5.2, 10.64, 8.01], [5.34, 3.82, 9.34], [7.65, 11.04, 9.34], [9.23, 1.19, 9.39], [8.94, 8.41, 9.39], [6.63, 6.34, 9.7], [6.36, 13.56, 9.7], [6.68, 1.69, 9.85], [6.31, 8.91, 9.85], [9.24, 5.96, 10.22], [8.93, 13.18, 10.22], [7.99, 3.7, 10.9], [10.19, 10.92, 10.9], [7.86, 0.69, 11.99], [10.31, 7.91, 11.99], [5.36, 2.3, 12.07], [7.62, 9.51, 12.07], [7.62, 12.14, 12.24], [5.36, 4.92, 12.24], [10.31, 13.74, 12.33], [7.86, 6.52, 12.33], [10.21, 10.74, 13.47], [7.96, 3.52, 13.47], [8.93, 8.5, 14.08], [9.24, 1.28, 14.08], [6.34, 12.75, 14.48], [6.64, 5.53, 14.48], [6.37, 8.15, 14.6], [6.63, 0.92, 14.57], [8.97, 13.26, 14.86], [9.2, 6.04, 14.82], [7.73, 10.67, 15.09], [5.26, 3.43, 15.05], [5.28, 11.0, 16.5], [7.74, 3.74, 16.49], [9.21, 8.32, 16.69], [8.99, 1.12, 16.78], [6.63, 13.51, 17.0], [6.42, 6.26, 16.93], [6.65, 8.94, 17.02], [6.3, 1.68, 16.95], [9.27, 13.06, 17.52], [8.95, 5.82, 17.48], [7.98, 10.83, 18.22], [10.24, 3.66, 18.33], [7.77, 7.83, 19.02], [10.32, 0.61, 19.39], [5.26, 9.52, 19.25], [7.6, 1.87, 19.16], [7.55, 4.8, 19.49], [5.28, 12.23, 19.54], [10.21, 6.44, 19.6], [7.9, 13.33, 19.65], [9.96, 7.37, 31.77], [9.36, 5.16, 29.99], [1.2, 5.59, 28.22], [9.97, 7.3, 25.01], [9.3, 4.92, 23.31], [1.34, 5.65, 21.84], [2.4, 9.99, 31.77], [1.8, 7.78, 29.99], [4.04, 8.21, 28.22], [2.68, 10.07, 25.12], [2.03, 7.81, 23.65], [4.12, 8.11, 21.54], [6.18, 8.68, 31.77], [5.58, 6.47, 29.99], [7.81, 6.9, 28.22], [6.09, 8.5, 24.76], [5.7, 5.97, 23.08], [7.99, 6.87, 21.57], [1.46, 13.93, 31.77], [0.86, 11.72, 29.99], [3.09, 12.15, 28.22], [1.62, 13.96, 24.84], [1.05, 11.6, 23.41], [2.9, 11.8, 21.09], [5.24, 12.62, 31.77], [4.64, 10.41, 29.99], [6.87, 10.83, 28.22], [5.27, 12.55, 25.04], [4.85, 10.58, 22.98], [7.23, 10.64, 21.05], [9.01, 11.3, 31.77], [8.41, 9.09, 29.99], [0.26, 9.52, 28.22], [9.12, 11.33, 25.11], [8.37, 9.23, 23.43], [0.36, 9.36, 21.71], [0.52, 3.43, 31.77], [10.3, 1.22, 29.99], [2.15, 1.65, 28.22], [0.74, 3.4, 25.02], [10.15, 1.36, 23.41], [2.07, 1.32, 21.59], [4.29, 2.12, 31.77], [3.69, 14.34, 29.99], [5.92, 0.34, 28.22], [4.49, 1.84, 24.76], [3.94, 13.96, 22.93], [6.3, 0.35, 21.45], [8.07, 0.81, 31.77], [7.47, 13.03, 29.99], [9.7, 13.46, 28.22], [7.96, 0.7, 24.91], [7.37, 12.69, 23.18], [9.8, 13.38, 21.7], [3.35, 6.06, 31.77], [2.75, 3.85, 29.99], [4.98, 4.27, 28.22], [3.53, 5.82, 25.01], [3.09, 3.65, 23.13], [4.97, 3.95, 20.93], [7.12, 4.74, 31.77], [6.53, 2.53, 29.99], [8.76, 2.96, 28.22], [7.19, 4.67, 25.14], [6.68, 2.77, 23.07], [9.23, 2.97, 21.13]], "largest_force_eV_per_A": 0.052}, "notes_on_the_results": {"warnings": ["ZrTe₂ has few states at its Fermi level, which its faces, strain or doping can therefore move, and it's calculated without spin–orbit coupling.", "In the joined cell, through much of the slab of ZrTe₂, some distances between neighbours have changed by about 0.4 Å beyond any strain, so it may no longer have the structure that is named."]}, "run_times": ["structure search with the learned potential PET-MAD and D3 (194 atoms): 477 s on 16 vCPUs (AMD EPYC).", "r²SCAN+rVV10 relaxation of a slab in our DFT code, 7 runs (66 to 194 atoms): 30 to 962 s each on 16 vCPUs (AMD EPYC).", "r²SCAN+rVV10 single point of a slab in our DFT code, 3 runs (194 atoms): 398 to 475 s each on 60 vCPUs (Intel Xeon).", "r²SCAN+rVV10 single point of a slab in our DFT code, 4 runs (66 to 128 atoms): 93 to 372 s each on 16 vCPUs (AMD EPYC)."]}